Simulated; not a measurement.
{"formula": "Rb2PO3F", "space_group": "Pnma", "property": "Seebeck coefficient against doping and temperature", "of": {"carriers": "electrons"}, "method": {"name": "Boltzmann equation at a constant relaxation time, on HSE06's bands with spin–orbit coupling, as our own script fitted them to its levels and r²SCAN's", "program": "The DFT code and BoltzTraP2 26.3.1", "known_error": "In our only tests with gaps over 1 eV in r²SCAN, on three oxides and TiCoSb, whose gaps reach 2.2 eV, it fell short of all 14 measured coefficients, typically by a third. Our checks add no k-points between the lines that a note describes, so a value can occasionally be off by several times what they show, above all where many bands cross near an edge, as in a supercell."}, "notes": ["Each mass is that of one parabolic band with as many electrons and the same conductivity or Seebeck coefficient.", "The values without an axis are for grains of all orientations side by side.", "While one sign of carrier conducts, the coefficient depends on how the relaxation time changes with energy, and not on its length. The second set of values has scattering in proportion to the density of states, which in doped crystals missed measurements by more, nearly always falling short, and sometimes had the wrong sign.", "The highest power factor is sought among the dopings of 10¹⁷ to 10²¹ per cm³ that give the coefficient the carriers' own sign, and leave the Fermi level within 0.5 eV of the gap.", "Doping only moves the Fermi level in the static crystal's bands, which is crude at 10²¹ per cm³. Phonon drag and polarons are left out, and whether the crystal can be so doped or so heated isn't calculated.", "The remaining notes are on the crystal's structure and ground state.", "The gap in r²SCAN is typically 20 to 30% too narrow, by our tests."], "structure": {"cell": {"a": 7.898, "b": 6.116, "c": 10.511}, "sites": [["Rb", "4c", 0.0037, 0.25, 0.2158], ["Rb", "4c", 0.1713, 0.25, 0.5796], ["P", "4c", 0.2421, 0.25, 0.9158], ["O", "4c", 0.3068, 0.25, 0.0511], ["O", "8d", 0.2251, 0.5417, 0.343], ["F", "4c", 0.0346, 0.25, 0.933]], "relaxed_in": "r²SCAN", "starting_structure": "a measured one from the Crystallography Open Database"}, "values": {"net_doping_per_cm3": [1e+18, 1e+19, 1e+20, 1e+21], "seebeck_coefficient_microvolt_per_K": {"300 K": [-399, -209, -66, null], "600 K": [-489, -294, -120, null], "900 K": [-542, -345, -162, null]}, "seebeck_coefficient_with_scattering_by_density_of_states_microvolt_per_K": {"300 K": [-355, -169, -44, null], "600 K": [-443, -249, -86, null], "900 K": [-494, -299, -121, null]}, "seebeck_coefficient_by_axis_microvolt_per_K": {"a": {"300 K": [-399, -209, -66, null], "600 K": [-489, -294, -120, null], "900 K": [-542, -345, -162, null]}, "b": {"300 K": [-399, -209, -66, null], "600 K": [-489, -294, -121, null], "900 K": [-542, -346, -162, null]}, "c": {"300 K": [null, null, -66, null], "600 K": [-489, -293, -120, null], "900 K": [-542, -345, -161, null]}}, "conductivity_over_relaxation_time_1e18_per_ohm_m_s": {"300 K": [0.058, 0.58, 5.6, null], "600 K": [0.057, 0.57, 5.6, null], "900 K": [0.056, 0.56, 5.5, null]}, "conductivity_over_relaxation_time_by_axis_1e18_per_ohm_m_s": {"a": {"300 K": [0.064, 0.64, 6.2, null], "600 K": [0.063, 0.63, 6.1, null], "900 K": [0.062, 0.61, 6.0, null]}, "b": {"300 K": [0.056, 0.55, 5.4, null], "600 K": [0.055, 0.54, 5.3, null], "900 K": [0.054, 0.53, 5.3, null]}, "c": {"300 K": [null, null, 5.3, null], "600 K": [0.054, 0.54, 5.2, null], "900 K": [0.053, 0.53, 5.2, null]}}, "fermi_level_above_the_conduction_band_bottom_eV": {"300 K": [-0.05, 0.01, 0.16, null], "600 K": [-0.16, -0.04, 0.14, null], "900 K": [-0.29, -0.11, 0.12, null]}, "conductivity_mass_in_electron_masses": {"300 K": [0.49, 0.49, 0.5, null], "600 K": [0.49, 0.5, 0.51, null], "900 K": [0.5, 0.5, 0.51, null]}, "seebeck_mass_in_electron_masses": {"300 K": [0.48, 0.48, 0.49, null], "600 K": [0.48, 0.48, 0.49, null], "900 K": [0.49, 0.49, 0.49, null]}, "highest_power_factor_over_relaxation_time_1e10_W_per_m_K2_s": {"300 K": 2.9, "600 K": 8.1, "900 K": 15}, "doping_at_that_power_factor_per_cm3": {"300 K": 3e+19, "600 K": 8e+19, "900 K": 2e+20}, "seebeck_coefficient_at_that_power_factor_microvolt_per_K": {"300 K": -134, "600 K": -133, "900 K": -133}, "gap_of_these_bands_eV": 6.23}, "ground_state": {"method": "r²SCAN", "program": "dft", "energy_above_hull_meV_per_atom": 0, "magnetic_order": "none"}, "notes_on_the_results": {"notes": ["The bands are r²SCAN's, corrected by a fit to HSE06's own levels at 35 k-points. Near the edges the fit misses a point that is left out of it by about 1 meV, on average.", "The bands have a gap of 6.23 eV, against a gap of 5.19 eV in r²SCAN with spin–orbit coupling.", "Within 0.3 eV of their bottom, the conduction bands have minima at Γ (one valley).", "The sums count the calculated bands' states within 1.2 eV of the band edges, with BoltzTraP2's limit on the Fermi function's argument (fd._FD_XMAX) set to 60. For the second set, our script finds the mean squared velocity at each energy in bins of 0.005 meV, on up to eight randomly shifted k-meshes.", "BoltzTraP2 interpolated the bands from 191 k-points that symmetry leaves distinct, and misses further points near the edges by about 1 meV. The crystal's lattice planes lie up to 10.5 Å apart, so each k-point near a band edge was put on a line of 12 across the zone, at right angles to those planes. As a check, the sums were repeated with lines of half as many, and with a Fourier series that is smoother from one line to the next, each time with other random shifts. That changes the given tables of Seebeck coefficients and conductivities by 5% or less, with a coefficient's size taken as at least 86 μV/K and at most 500. Any that it changes by over 5%, or doesn't give, is null, as is an axis's coefficient wherever its conductivity is. So is any mass or power factor that rests on one, or itself changes by over 10%, or whose best doping isn't settled.", "A Seebeck coefficient is also null where the Fermi level would lie over 0.5 eV beyond the gap, which wasn't calculated."]}, "run_times": {"this_property": ["r²SCAN+SOC single point with band energies, 4 runs (28 atoms, 24 k-points): from 22 s (bands at 5 k-points) to 74 s (bands at 56 k-points) on 16 vCPUs (AMD EPYC), summing to 3.0 min.", "Gaussian-process model of a hybrid's correction to the bands, 3 runs: 1 s each on 4 vCPUs (AMD EPYC), summing to 3 s.", "HSE06+SOC single point with band energies, 3 runs (28 atoms, 8 k-points, light settings): from 88 s (bands at 9 k-points) to 2.2 min (bands at 12 k-points) on 32 vCPUs (AMD EPYC), summing to 5.5 min.", "r²SCAN+SOC single point with band energies, 2 runs (28 atoms, 24 k-points, bands at 57 k-points): 2.2 to 2.9 min each on 16 vCPUs (Intel Xeon).", "BoltzTraP2, band interpolation and Boltzmann transport, 3 runs (28 atoms, 14 bands): from 14 s (139 irreducible k-points) to 17 s (191 irreducible k-points) on 4 vCPUs (Intel Xeon), summing to 46 s.", "BoltzTraP2, band interpolation and search for valleys (28 atoms, 14 bands, 83 irreducible k-points): 2 s on 4 vCPUs (Intel Xeon).", "Together these used 5.1 vCPU-hours."]}}